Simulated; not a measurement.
{"formula": "CuAu6Sb", "space_group": "P4/mmm", "property": "Mössbauer parameters", "of": {"nucleus": "121Sb"}, "method": {"name": "r²SCAN", "program": "dft", "known_error": "In our tests its isomer shifts missed 16 measured ones by 0.5 mm/s on average, and its quadrupole couplings missed 83 measured ones of various elements, three of them Sb's, by 10% in the median."}, "notes": ["The parameters are for atoms at rest. Velocities are for the γ ray of 37.13 keV. The coupling is eQVzz, for the ground level's tabulated quadrupole moment Q of −543 mb (Stone, IAEA, INDC(NDS)-0833, 2021).", "The isomer shift is against InSb, from the density at the nucleus by a straight line that is fitted to the measured shifts of 16 sites. In our tests that line put InSb itself at +0.47 mm/s, and not at zero. How well it ranks similar crystals hasn't been tested.", "Spin–orbit coupling is left out, which can move the gradients at and beside Au and Sb. In our tests it moved some heavy elements' by next to nothing, and Bi's in Bi₂Se₃ by over half."], "values": {"sites": {"Sb": {"isomer_shift_mm_per_s": -3.13, "quadrupole_coupling_mm_per_s": -5.59, "Vzz_1e21_V_per_m2": 12.8, "asymmetry": 0, "Vzz_axis": "along c"}}}, "structure": {"cell": {"a": 4.061, "c": 8.677}, "sites": [["Cu", "1a", 0, 0, 0], ["Au", "1c", 0.5, 0.5, 0], ["Au", "1d", 0.5, 0.5, 0.5], ["Au", "4i", 0, 0.5, 0.2278], ["Sb", "1b", 0, 0, 0.5]], "relaxed_in": "r²SCAN", "starting_structure": "a calculated one from the Alexandria database"}, "ground_state": {"method": "r²SCAN", "program": "dft", "energy_above_hull_meV_per_atom": 93, "magnetic_order": "none"}, "notes_on_the_results": {"notes": ["By Löwdin's projections, Sb's valence shell holds 1.88 s and 3.55 p electrons, of which the p orbital along the axis of Vzz holds 1.16 electrons, and the two across it 1.20 each on average. These counts move charge from anions to cations, so they compare only between sites with like neighbours, and to about 0.03 electron. In our tests an imbalance of under 0.2 electron followed the gradient poorly. In a few test crystals an s electron was worth about −19 mm/s of shift, and a p electron +1."]}, "run_times": {"this_property": ["r²SCAN single point with electric field gradients (8 atoms, 2,700 k-points): 15 s on 16 vCPUs (AMD EPYC).", "r²SCAN single point with electric field gradients (8 atoms, 1,210 k-points): 30 s on 4 vCPUs (AMD EPYC).", "r²SCAN single point (8 atoms, 576 k-points): 30 s on 4 vCPUs (AMD EPYC).", "Together these used 8.0 vCPU-minutes."]}}